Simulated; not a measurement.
{"formula": "AgCrMo2O8", "space_group": "P-3m1", "property": "refractive index and optical absorption", "method": {"name": "r²SCAN+U by independent particles, moved to HSE06's gap, without excitons, local fields, phonons or spin–orbit coupling", "program": "dft", "known_error": "We have no test on magnets, and in our tests on 54 other crystals with direct gaps over 1.2 eV, it missed the refractive index measured below the gap by 3% on average."}, "notes": ["In a magnet one shift for all transitions is crude, and those within an ion's own shell, which colour many such crystals, are missing.", "The onsets share the error of HSE06's gap. In our tests on 44 magnetic insulators of 3d metals, HSE06 missed the measured gap, mostly an edge of absorption, by 0.7 eV on average, and was usually too wide.", "The remaining notes are on the crystal's structure and ground state.", "In our tests on oxides, the gap in r²SCAN with a U missed measured ones by 0.5 eV on average, and was about as often too wide as too narrow.", "r²SCAN+U can choose the wrong magnetic order, or give one to a crystal that really has none."], "caution": "Some of these results are doubtful; see the notes after them.", "values": {"refractive_index_at_long_wavelengths": 2.07, "electronic_permittivity": 4.27, "refractive_index_at_589_nm": 2.13, "refractive_index_at_589_nm_by_polarisation": {"across c": 2.13, "along c": 2.12}, "birefringence_at_long_wavelengths": 0.001, "birefringence_at_589_nm": 0.014, "abbe_number": 23, "onset_of_direct_absorption_at_1_per_μm_eV": 4.14, "onset_above_band_gap_eV": 0.26, "onset_of_direct_absorption_at_10_per_μm_eV": 4.5, "direct_absorption_at_589_nm_per_μm": 0, "efficiency_of_an_ideal_solar_cell_0.5_μm_thick_by_direct_absorption_percent": 0.0}, "structure": {"cell": {"a": 5.656, "c": 6.336}, "sites": [["Ag", "1a", 0, 0, 0], ["Cr", "1b", 0, 0, 0.5], ["Mo", "2d", "1/3", "2/3", 0.2264], ["O", "2d", "1/3", "2/3", 0.9555], ["O", "6i", 0.1604, 0.8396, 0.3151]], "relaxed_in": "r²SCAN+U (U = 1 eV on Cr and 2.7 eV on Mo)", "starting_structure": "a calculated one from the Alexandria database"}, "ground_state": {"method": "r²SCAN+U", "program": "dft", "energy_above_hull_meV_per_atom": 27, "magnetic_order": "antiferromagnetic"}, "notes_on_the_results": {"notes": ["Every transition is moved up by 1.21 eV, which makes the least direct gap 4.06 eV, as in HSE06. The band gap in HSE06 is 3.88 eV, and without phonons nothing is absorbed between the two.", "The transition across r²SCAN+U's least direct gap is forbidden or nearly so: its Kane energy 2|p|²/m is under 0.01 eV. The first transition at that point whose mean Kane energy is 1 eV or more lies 1.03 eV higher.", "Some polarisation reaches 1 per μm at 4.12 eV, and at 4.21 eV all of them do, a spread of 0.09 eV. By axis, it is first reached at 4.13 eV across c and 4.21 eV along c.", "Up to 11 eV, the mean ε₂, smoothed by 0.1 eV, has peaks of 6.5 at 6.4 eV and 4.8 at 9.3 eV.", "The order of its spins splits polarisations that the given structure makes alike, so the spread of the onsets is unsure, and the birefringence may owe something to that order."]}, "run_times": {"this_property": ["HSE06 single point with band energies (24 atoms, 24 k-points, bands at 4 k-points, spin-polarised): 52 s on 16 vCPUs (AMD EPYC).", "r²SCAN+U single point with independent-particle optics (24 atoms, 144 k-points, 214 bands, k·p interpolation between the k-points, spin-polarised): 2.1 min on 16 vCPUs (AMD EPYC).", "r²SCAN+U single point with independent-particle optics (24 atoms, 144 k-points, 1 k-point for the optics, 69 empty bands, spin-polarised): 69 s on 16 vCPUs (AMD EPYC).", "Together these used 66 vCPU-minutes."]}}